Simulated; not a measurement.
{"title": "AsH₃(g) → AsH₂* + H*, at the two atoms of one dimer (bare Ge and bare Sn) on Ge(001)-2×1", "sort": "dissociative adsorption", "process": "epitaxy on Ge from the vapour, or its doping, pretreatment or contamination", "equation": "AsH₃(g) → AsH₂* + H*", "surface": "Ge(001)-2×1: rows of dimers, eight to a cell. It is clean. The site is the two atoms of one dimer (Ge and Sn), which are bare. In the equation, * marks a group on the surface.", "molecules": ["arsine"], "series": [{"series": "dissociative adsorption, as the site's atoms change (reaction: AsH₃(g) → AsH₂* + H*; crystal: Ge; face: (001)-2×1; cover of the other sites: none; site: the two atoms of one dimer)", "what_changes": "the site's atoms", "here": "at the two atoms of one dimer (bare Ge and bare Sn)"}, {"series": "dissociative adsorption, as the reaction changes (crystal: Ge; face: (001)-2×1; cover of the other sites: none; at the two atoms of one dimer (bare Ge and bare Sn))", "what_changes": "the reaction", "here": "AsH₃(g) → AsH₂* + H*"}, {"series": "dissociative adsorption, as the cover of the other sites changes (reaction: AsH₃(g) → AsH₂* + H*; crystal: Ge; face: (001)-2×1; at the two atoms of one dimer (bare Ge and bare Sn))", "what_changes": "the cover of the other sites", "here": "none"}, {"series": "dissociative adsorption, as the site changes (reaction: AsH₃(g) → AsH₂* + H*; crystal: Ge; face: (001)-2×1; cover of the other sites: none; site's atoms: Ge and Sn)", "what_changes": "the site", "here": "at the two atoms of one dimer (bare Ge and bare Sn)"}], "method": {"slab": "The slab has 7 atomic layers, and was built at the bulk's r²SCAN+rVV10 lattice constants. Its lowest two layers are held, as is the underside's ending of H. The top's reconstruction and cover were chosen, and weren't tested against others. For this record DFT relaxed all but the 64 held atoms of the slab's 144 (SnGe₁₁₁H₃₂), in a periodic cell of 16.00 by 16.00 Å at 90° (2.56 nm²) that is 25 Å high.", "dft": "Plane-wave PAW DFT in our DFT code, with a cutoff of 510 eV (around which the plane waves fade out), the single k-point (0.25, 0.25), Gaussian smearing of 0.02 eV and a dipole correction. Each gas is one molecule in a box, at the same cutoff. Structures were converged on r²SCAN+rVV10's own forces, to 0.03 eV/Å unless a doubt says otherwise, by our optimiser, in which a learned potential only chooses the next point. Each energy is then a single point with a search for lower electronic states, magnetic ones included. The values in HSE06-D3(BJ), rev-vdW-DF2 and RPBE are such single points on r²SCAN+rVV10's structures, and not those methods' own minima or saddles. RPBE has no dispersion term, so can put a state that dispersion binds, as it does a large adsorbed molecule, far too high.", "search": "Paths were searched with the potential PET-MAD (PET-MAD-S 1.6, learned from r²SCAN without spin), with D3(BJ) added. From 2 choices of reacting atoms it relaxed 215 poses with the bonds half made, tried to climb from 26 of them to saddles, and drove the bonds from 20 other starts, and found 37 paths, repeats included. The choices were of these sorts: AsH₂ goes to the Ge atom and H to the Sn atom; AsH₂ goes to the Sn atom and H to the Ge atom. Some of those tries were on this slab with its other bare atoms of group IV capped by H, since the potential can let them catch the fragments. A saddle from there was only a first guess on the bare slab. 4 of the lowest paths were then tried in DFT. The record gives one that runs downhill from the gas if there is one, and otherwise the lowest, preferring those without side reactions. Each saddle has a negative curvature in DFT, and was followed down on both sides. A lower path, or another reaction altogether, may exist. Any barrier between the gas and the path's start wasn't searched for in DFT.", "zero_point_terms": "They are harmonic, from the vibrations of 10 atoms at and around the reacting bonds, with all the others held. Each is for r²SCAN+rVV10's own states, and needn't suit a method whose value is between others.", "warnings": "The optimiser's points go through the program's interface for dynamics, which can warn of a trajectory's energy whenever the search jumps to an unrelated structure. A real change of electronic state at a given structure shows against its single point, and is then listed as a doubt."}, "known_errors": ["This sort of step missed our check against measurements. Against 3 measured activation energies of hydrides' and HCl's sticking on Si(001) and Ge(001), with zero-point terms added and the lowest of our mechanisms for each, r²SCAN+rVV10 was off by 0.33 eV on average (98% of their mean size), and too low in each. On the same structures the error was 0.26 eV (77%) in HSE06-D3(BJ), 0.21 eV (62%) in rev-vdW-DF2, 0.19 eV (57%) in RPBE. An apparent activation energy of sticking is only a rough measure of the saddle's energy from the gas.", "In 94 random steps of this kind, a second search with two to four times the tries found a path more than 0.1 eV lower, or one with no barrier, in 6, where barriers averaged 1.0 eV. Six slower ones hadn't ended, and neither search can find a mechanism that wasn't among its routes.", "On our structures, mostly of non-metals, VASP's single points repeated 133 of r²SCAN+rVV10's barriers to 0.008 eV on average (1% of their mean size), and 159 reaction energies to 0.012 eV (1%). A finer k-mesh moved such values by under 0.01 eV on average (under 1%), and by 0.17 eV at most.", "Energies are electronic ones, extrapolated to no smearing, with no zero-point, thermal or entropy terms and no spin–orbit coupling. They hold for this slab and coverage, and the slab's size wasn't varied for this case."], "reacting_bonds": {"site_and_mechanism": "AsH₂ goes to the Ge atom and H to the Sn atom", "bonds_to_form": ["As145–Ge11", "H146–Sn12"], "bonds_to_break": ["As145–H146"]}, "outcome": "One saddle was found on the path.", "values": [{"quantity": "barrier", "definition": "The energy of the saddle less that of the path's start.", "eV": {"r²SCAN+rVV10": 0.9, "HSE06-D3(BJ)": 1.04, "rev-vdW-DF2": 0.91, "RPBE": 0.89}, "agreement": "The slab's 3 methods with dispersion span 0.14 eV, or 16% of r²SCAN+rVV10's value.", "zero_point_term_to_add_eV": {"r²SCAN+rVV10": -0.1}}, {"quantity": "saddle's energy from the gas", "definition": "The energy of the saddle less that of the reactants apart. It's negative where the saddle lies below the gas's level.", "eV": {"r²SCAN+rVV10": 0.03, "HSE06-D3(BJ)": 0.02, "rev-vdW-DF2": 0.25, "RPBE": 0.68}, "agreement": "The slab's 3 methods with dispersion agree on the sign, and span 0.23 eV.", "zero_point_term_to_add_eV": {"r²SCAN+rVV10": -0.04}}, {"quantity": "reverse barrier", "definition": "The energy of the saddle less that of the path's end.", "eV": {"r²SCAN+rVV10": 1.42, "HSE06-D3(BJ)": 1.51, "rev-vdW-DF2": 1.29, "RPBE": 1.31}, "agreement": "The slab's 3 methods with dispersion span 0.22 eV, or 15% of r²SCAN+rVV10's value.", "zero_point_term_to_add_eV": {"r²SCAN+rVV10": -0.06}}, {"quantity": "adsorption energy", "definition": "The energy of the path's start less that of the reactants apart. It's negative where the gas binds. In that state Ge11–As145 formed already, though none of the step's bonds has parted. Only places near the reacting sites were searched.", "eV": {"r²SCAN+rVV10": -0.87, "HSE06-D3(BJ)": -1.02, "rev-vdW-DF2": -0.65, "RPBE": -0.21}, "agreement": "The slab's 3 methods with dispersion agree on the sign, and span 0.37 eV, or 43% of r²SCAN+rVV10's value. RPBE, without dispersion, has the same sign as r²SCAN+rVV10.", "zero_point_term_to_add_eV": {"r²SCAN+rVV10": 0.06}}, {"quantity": "reaction energy", "definition": "The energy of the path's end less that of the reactants apart. It's negative where the step releases energy. The product is the minimum in which this path ends, and may not be the lowest.", "eV": {"r²SCAN+rVV10": -1.39, "HSE06-D3(BJ)": -1.49, "rev-vdW-DF2": -1.04, "RPBE": -0.63}, "agreement": "The slab's 3 methods with dispersion agree on the sign, and span 0.45 eV, or 32% of r²SCAN+rVV10's value. RPBE, without dispersion, has the same sign as r²SCAN+rVV10.", "zero_point_term_to_add_eV": {"r²SCAN+rVV10": 0.02}}, {"quantity": "reaction energy to the lowest product found", "definition": "The same equation's energy, to the lowest product of a separate search over sites and conformers, which a learned potential proposed and DFT relaxed. No path to that product was calculated. This case's series take this value. Its route or site, before it relaxed: AsH₂ goes to the Sn atom and H to the Ge atom. In it Ge11 is bonded to H146, Ge27, Ge23 and Sn12; Sn12 is bonded to Ge24, As145, Ge28 and Ge11; As145 is bonded to H147, H148 and Sn12; H146 is bonded to Ge11.", "eV": {"r²SCAN+rVV10": -1.53, "HSE06-D3(BJ)": -1.58, "rev-vdW-DF2": -1.16, "RPBE": -0.84}, "agreement": "The slab's 3 methods with dispersion agree on the sign, and span 0.42 eV, or 27% of r²SCAN+rVV10's value. RPBE, without dispersion, has the same sign as r²SCAN+rVV10."}], "rate_constants": {"about": "log₁₀ of rates in s⁻¹ over one saddle at one site, by harmonic transition-state theory. Each takes its method's energies, and r²SCAN+rVV10's quantum vibrations of the atoms that the zero-point terms cover, with those under 50 cm⁻¹ raised to that. The spread is that of the methods with dispersion. It isn't the whole error, since tunnelling, other paths, anharmonic motion and the other atoms' entropy are left out. None is given where a barrier is too low for the theory, or from a molecule that the method binds by under 3kT. They haven't been checked against measurements, and aren't rates of growth or etching.", "tables": [{"of": "From the gas over the saddle. It's for a free site and an ideal gas at 1 Torr, and holds while adsorbed molecules mostly desorb again. None is given where they would mostly fill the site.", "rates": [{"celsius": 300, "log10_per_second": {"r²SCAN+rVV10": 1.8, "HSE06-D3(BJ)": 1.9, "rev-vdW-DF2": -0.2, "RPBE": -4.0}, "spread_in_decades": 2.1}, {"celsius": 400, "log10_per_second": {"r²SCAN+rVV10": 1.8, "HSE06-D3(BJ)": 1.9, "rev-vdW-DF2": 0.1, "RPBE": -3.1}, "spread_in_decades": 1.8}, {"celsius": 500, "log10_per_second": {"r²SCAN+rVV10": 1.9, "HSE06-D3(BJ)": 2.0, "rev-vdW-DF2": 0.4, "RPBE": -2.3}, "spread_in_decades": 1.6}]}, {"of": "From the path's start over the saddle. The molecule can desorb instead, so this doesn't rank gases by how readily they react.", "rates": [{"celsius": 300, "log10_per_second": {"r²SCAN+rVV10": 5.2, "HSE06-D3(BJ)": 4.0, "rev-vdW-DF2": 5.1, "RPBE": 5.2}, "spread_in_decades": 1.2}, {"celsius": 400, "log10_per_second": {"r²SCAN+rVV10": 6.2, "HSE06-D3(BJ)": 5.2, "rev-vdW-DF2": 6.2, "RPBE": null}, "spread_in_decades": 1.0}, {"celsius": 500, "log10_per_second": {"r²SCAN+rVV10": 7.1, "HSE06-D3(BJ)": 6.2, "rev-vdW-DF2": 7.0, "RPBE": null}, "spread_in_decades": 0.9}]}, {"of": "Backwards from the path's end over the saddle.", "rates": [{"celsius": 300, "log10_per_second": {"r²SCAN+rVV10": 0.6, "HSE06-D3(BJ)": -0.1, "rev-vdW-DF2": 1.8, "RPBE": 1.6}, "spread_in_decades": 1.9}, {"celsius": 400, "log10_per_second": {"r²SCAN+rVV10": 2.4, "HSE06-D3(BJ)": 1.8, "rev-vdW-DF2": 3.4, "RPBE": 3.3}, "spread_in_decades": 1.6}, {"celsius": 500, "log10_per_second": {"r²SCAN+rVV10": 3.8, "HSE06-D3(BJ)": 3.2, "rev-vdW-DF2": 4.6, "RPBE": 4.5}, "spread_in_decades": 1.4}]}]}, "states": {"about": "All of these are r²SCAN+rVV10's, unless a key names another method. An atom's number is its place in the cell, and a bonded neighbour is any atom within about 1.3 times the sum of the covalent radii, which at a saddle can be a mere contact. Energies count from the surface before the step, with any arriving gas far away. An imaginary wavenumber is from DFT's curvature along a direction that the optimiser's model gave, so its size is a lower limit. Stiff vibrations are the harmonic ones above 1300 cm⁻¹, of the atoms around the reacting bonds alone. Bader's charges are left out where their basins were doubtful, and on a slab with covalent bonds between like atoms, where their signs can mislead. Löwdin's are on another scale, and are too positive by the electrons that their orbitals miss, as their mean shows. A slab's gap and edges are those of the whole thin slab at its k-points, surface states and underside included, so they aren't the material's own. Those points omit Γ, so they can overstate even the slab's gap, and serve only to compare states. Where a molecule has no bound empty level, its LUMO is a state of its box. The dipole is the whole cell's, and is positive where its positive end is on top.", "in_order": [{"state": "the surface before the step", "is": "a minimum", "bonded_neighbours_Å": {"Ge11": "Ge27 2.43, Ge23 2.43, Sn12 2.74", "Sn12": "Ge24 2.72, Ge28 2.72, Ge11 2.74"}, "loewdin_charges_e": {"Ge11": 0.14, "Sn12": 0.09, "mean of all atoms": 0.03}, "gap_eV": {"r²SCAN+rVV10": 0.74, "HSE06-D3(BJ)": 1.09}, "band_edges_from_the_vacuum_eV": {"r²SCAN+rVV10": {"highest_filled": -5.12, "lowest_empty": -4.38}, "HSE06-D3(BJ)": {"highest_filled": -5.21, "lowest_empty": -4.12}}, "dipole_e_Å": -0.07}, {"state": "the arriving gas", "is": "a molecule of AsH₃", "lengths_Å": {"As145–H146": 1.52}, "stiff_vibrations_per_cm": [2189, 2204, 2204], "bonded_neighbours_Å": {"As145": "H148 1.52, H147 1.52, H146 1.52", "H146": "As145 1.52"}, "loewdin_charges_e": {"As145": 0.09, "H146": 0.03, "mean of all atoms": 0.04}, "homo_lumo_gap_eV": {"r²SCAN+rVV10": 6.79, "HSE06-D3(BJ)": 6.85}}, {"state": "the path's start", "is": "a minimum", "energy_eV": -0.87, "lengths_Å": {"As145–Ge11": 2.51, "H146–Sn12": 4.68, "As145–H146": 1.5}, "stiff_vibrations_per_cm": [2067, 2242, 2262], "bonded_neighbours_Å": {"Ge11": "Ge23 2.47, Ge27 2.47, As145 2.51, Sn12 2.78", "Sn12": "Ge28 2.73, Ge24 2.73, Ge11 2.78", "As145": "H148 1.50, H146 1.50, H147 1.52, Ge11 2.51", "H146": "As145 1.50"}, "loewdin_charges_e": {"Ge11": -0.01, "Sn12": 0.06, "As145": 0.41, "H146": 0.06, "mean of all atoms": 0.03}, "gap_eV": {"r²SCAN+rVV10": 0.73, "HSE06-D3(BJ)": 1.08}, "dipole_e_Å": 0.35}, {"state": "the saddle", "is": "a saddle", "energy_eV": 0.03, "lengths_Å": {"As145–Ge11": 2.47, "H146–Sn12": 2.1, "As145–H146": 1.76}, "angles_deg": {"H146–As145–Ge11": 86, "As145–H146–Sn12": 119}, "imaginary_wavenumber_per_cm": 806, "stiff_vibrations_per_cm": [2069, 2230], "bonded_neighbours_Å": {"Ge11": "Ge23 2.44, Ge27 2.45, As145 2.47, Sn12 2.71", "Sn12": "H146 2.10, Ge28 2.67, Ge24 2.67, Ge11 2.71", "As145": "H148 1.51, H147 1.53, H146 1.76, Ge11 2.47", "H146": "As145 1.76, Sn12 2.10"}, "loewdin_charges_e": {"Ge11": -0.04, "Sn12": 0.12, "As145": 0.23, "H146": 0.02, "mean of all atoms": 0.03}, "gap_eV": {"r²SCAN+rVV10": 0.73, "HSE06-D3(BJ)": 1.08}, "dipole_e_Å": 0.19}, {"state": "the path's end", "is": "a minimum", "energy_eV": -1.39, "lengths_Å": {"As145–Ge11": 2.45, "H146–Sn12": 1.72, "As145–H146": 4.38}, "stiff_vibrations_per_cm": [1847, 2109, 2155], "bonded_neighbours_Å": {"Ge11": "As145 2.45, Ge23 2.46, Ge27 2.46, Sn12 2.67", "Sn12": "H146 1.72, Ge28 2.63, Ge24 2.63, Ge11 2.67", "As145": "H148 1.52, H147 1.53, Ge11 2.45", "H146": "Sn12 1.72"}, "loewdin_charges_e": {"Ge11": 0.01, "Sn12": 0.35, "As145": 0.05, "H146": -0.07, "mean of all atoms": 0.03}, "gap_eV": {"r²SCAN+rVV10": 0.74, "HSE06-D3(BJ)": 1.1}, "dipole_e_Å": -0.09}]}, "structures": {"about": "Positions in Å of the reacting groups and the atoms that hold them, with the vacuum along +z. The slab is periodic in its plane, so two bonded atoms may be printed a cell apart. The minima and saddles are r²SCAN+rVV10's.", "the path's start": "Ge11 8.77 8.00 15.14; Sn12 11.41 8.00 16.02; Ge23 8.09 5.87 14.08; Ge24 11.90 6.09 14.13; Ge27 8.09 10.13 14.08; Ge28 11.90 9.91 14.13; As145 7.29 8.05 17.17; H146 7.40 6.96 18.20; H147 5.79 8.03 16.92; H148 7.39 9.26 18.05", "the saddle": "Ge11 8.63 8.00 15.15; Sn12 11.28 8.00 15.74; Ge23 8.08 5.85 14.11; Ge24 11.92 6.00 14.09; Ge27 8.07 10.15 14.12; Ge28 11.93 10.00 14.11; As145 8.53 7.93 17.62; H146 10.27 7.72 17.57; H147 7.32 7.44 18.41; H148 8.50 9.38 18.00", "the path's end": "Ge11 8.49 8.00 15.35; Sn12 11.15 8.00 15.54; Ge23 8.10 5.90 14.11; Ge24 11.92 5.96 14.07; Ge27 8.09 10.10 14.12; Ge28 11.92 10.04 14.07; As145 7.50 7.88 17.58; H146 11.85 8.00 17.11; H147 6.09 7.88 17.00; H148 7.48 9.39 17.71"}, "run_times": ["relaxations with the learned potential PET-MAD and D3(BJ) (144 atoms): 32 s on 8 vCPUs (AMD EPYC).", "r²SCAN+rVV10 relaxation in our DFT code, with the learned potential PET-MAD choosing the steps, 8 runs (144 to 148 atoms): 85 to 305 s each on 16 vCPUs (AMD EPYC, Intel Xeon).", "r²SCAN+rVV10 single point in our DFT code, with a search for lower electronic states, 11 runs (144 to 148 atoms): 162 to 437 s each on 16 vCPUs (AMD EPYC, Intel Xeon).", "search for the step's paths with the learned potential PET-MAD and D3(BJ), 2 runs (148 to 162 atoms): 4,147 to 4,226 s each on 16 vCPUs (AMD EPYC).", "r²SCAN+rVV10 relaxation of a molecule in our DFT code, with the learned potential PET-MAD choosing the steps (4 atoms): 14 s on 8 vCPUs (AMD EPYC).", "r²SCAN+rVV10 single point of a molecule in our DFT code, with a search for lower electronic states (4 atoms): 15 s on 8 vCPUs (AMD EPYC).", "r²SCAN+rVV10 search for saddles and their ends in our DFT code, with the learned potential PET-MAD choosing the steps (148 atoms): 6,971 s on 16 vCPUs (AMD EPYC).", "search for the lowest product with the learned potential PET-MAD and D3(BJ) (148 atoms): 221 s on 16 vCPUs (Intel Xeon).", "rev-vdW-DF2 single point in our DFT code, with a search for lower electronic states, 2 runs (144 to 148 atoms): 156 to 181 s each on 16 vCPUs (AMD EPYC, Intel Xeon).", "RPBE single point in our DFT code, with a search for lower electronic states, 2 runs (144 to 148 atoms): 140 to 243 s each on 16 vCPUs (AMD EPYC).", "HSE06-D3(BJ) single point in our DFT code, with a search for lower electronic states (148 atoms): 39 s on one H100.", "rev-vdW-DF2 single point of a molecule in our DFT code, with a search for lower electronic states (4 atoms): 11 s on 8 vCPUs (AMD EPYC).", "RPBE single point of a molecule in our DFT code, with a search for lower electronic states (4 atoms): 7 s on 8 vCPUs (AMD EPYC).", "HSE06-D3(BJ) single point of a molecule in our DFT code, with a search for lower electronic states (4 atoms): 12 s on 8 vCPUs (AMD EPYC).", "HSE06-D3(BJ) single point in our DFT code, with a search for lower electronic states (144 atoms): 32 s on one H200.", "rev-vdW-DF2 single points on 3 structures in our DFT code, with a search for lower electronic states (148 atoms): 649 s on 16 vCPUs (AMD EPYC).", "RPBE single points on 3 structures in our DFT code, with a search for lower electronic states (148 atoms): 852 s on 16 vCPUs (AMD EPYC).", "HSE06-D3(BJ) single points on 3 structures in our DFT code, with a search for lower electronic states (148 atoms): 103 s on one H200.", "r²SCAN+rVV10 force constants by finite differences in our DFT code, 4 runs (144 to 148 atoms): 1,208 to 1,483 s each on 16 vCPUs (AMD EPYC).", "r²SCAN+rVV10 force constants by finite differences in our DFT code (4 atoms): 38 s on 8 vCPUs (AMD EPYC)."]}